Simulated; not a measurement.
{"series": "Binding of C₃H₄N₂, to give Bi(III) with n × imidazole, at a net charge of +3", "what_changes": "the number of ligands, n", "about": "These values are gathered from the members' own records, and the series may have further members that aren't given here. A pair of members is compared in the methods that have both. The methods disagree on it if two put it in opposite orders, each by more than any stated margin, and it's otherwise too close to tell if one is within that margin. Signs are counted likewise. A percentage is null where the mean size is within the margin. Agreement between methods doesn't show that they're right.", "quantities": [{"quantity": "log₁₀ K of binding, with 12 outer waters", "methods_and_checks": ["Single points in def2-TZVPD and SMD water, with any CCSD(T) in a local approximation (DLPNO) and near its basis limit, on B3LYP-D4's structures and vibrations of the lowest forms that a learned potential proposed, at 25 °C. Any CCSD(T) has ωB97M-V's outer waters. All methods share their arrangements, which scatter by about 6 kJ/mol a solute, so small differences between members may be chance. Against 553 binding constants that were measured, or follow from measured constants, ωB97M-V's values with 12 outer waters were 2.5 powers of ten off on average (50% of their mean size), with a mean error of +1.8. The other methods' average misses were: PBE0-D3(BJ) 3.3, r²SCAN-D4 2.9, CCSD(T) 2.5 (on 131). Between like-charged cases that differ only in the ion or the ligand, the 2741 changes were off by 67% of their measured mean size, and 92% of the 1754 of a power of ten or more had the right sign. Within one oxidation state, the 2708 changes were off by 67% of their measured mean size, and 92% of the 1736 of a power of ten or more had the right sign. The check of ωB97M-V, whose marks were 2 powers of ten, 50% and 85%, was missed."], "members": [{"member": "n = 1", "note": "[Bi(H₂O)₈]³⁺ + C₃H₄N₂ ⇌ [Bi(C₃H₄N₂)(H₂O)₇]³⁺ + H₂O.", "ωB97M-V": 3.3, "PBE0-D3(BJ)": 2.4, "r²SCAN-D4": 2.2}, {"member": "n = 2", "note": "[Bi(C₃H₄N₂)(H₂O)₇]³⁺ + C₃H₄N₂ ⇌ [Bi(C₃H₄N₂)₂(H₂O)₆]³⁺ + H₂O.", "ωB97M-V": 2.6, "PBE0-D3(BJ)": 3.1, "r²SCAN-D4": 1.6}], "agreement": {"margin": 0.5, "all methods": {"on_each_member's_sign": {"agree": 2, "disagree": 0}, "on_each_pair's_order": {"agree": 0, "disagree": 1}}, "PBE0-D3(BJ) against ωB97M-V": {"on_each_member's_sign": {"agree": 2, "disagree": 0}, "on_each_pair's_order": {"agree": 0, "disagree": 1}, "mean_difference": -0.2, "mean_absolute_difference_as_percent_of_the_mean_size": 23.7, "mean_absolute_difference_in_changes_between_members_as_percent_of_their_mean_size": 200.0}, "r²SCAN-D4 against ωB97M-V": {"on_each_member's_sign": {"agree": 2, "disagree": 0}, "on_each_pair's_order": {"agree": 1, "disagree": 0}, "mean_difference": -1.05, "mean_absolute_difference_as_percent_of_the_mean_size": 35.6, "mean_absolute_difference_in_changes_between_members_as_percent_of_their_mean_size": 14.3}}}, {"quantity": "log₁₀ K of binding, with no outer waters", "methods_and_checks": ["Single points in def2-TZVPD and SMD water, with any CCSD(T) in a local approximation (DLPNO) and near its basis limit, on B3LYP-D4's structures and vibrations of the lowest forms that a learned potential proposed, at 25 °C. Each species' form was chosen by ωB97M-V, allowing for outer waters, and so needn't be its lowest without them, or in another method. Against 553 binding constants that were measured, or follow from measured constants, ωB97M-V's values with no outer waters were 9.3 powers of ten off on average (185% of their mean size), with a mean error of +9.3. The other methods' average misses were: PBE0-D3(BJ) 10.0, r²SCAN-D4 10.1, LC-ωPBE-D3(BJ) 10.4, CCSD(T) 9.1 (on 188). Between like-charged cases that differ only in the ion or the ligand, the 2741 changes were off by 121% of their measured mean size, and 93% of the 1754 of a power of ten or more had the right sign. Within one oxidation state, the 2708 changes were off by 120% of their measured mean size, and 93% of the 1736 of a power of ten or more had the right sign. The check of ωB97M-V, whose marks were 2 powers of ten, 50% and 85%, was missed."], "members": [{"member": "n = 1", "note": "[Bi(H₂O)₈]³⁺ + C₃H₄N₂ ⇌ [Bi(C₃H₄N₂)(H₂O)₇]³⁺ + H₂O.", "ωB97M-V": 3.4, "PBE0-D3(BJ)": 4.0, "r²SCAN-D4": 3.0, "LC-ωPBE-D3(BJ)": 4.6}, {"member": "n = 2", "note": "[Bi(C₃H₄N₂)(H₂O)₇]³⁺ + C₃H₄N₂ ⇌ [Bi(C₃H₄N₂)₂(H₂O)₆]³⁺ + H₂O.", "ωB97M-V": 2.4, "PBE0-D3(BJ)": 2.8, "r²SCAN-D4": 1.8, "LC-ωPBE-D3(BJ)": 3.6}], "agreement": {"margin": 0.5, "all methods": {"on_each_member's_sign": {"agree": 2, "disagree": 0}, "on_each_pair's_order": {"agree": 1, "disagree": 0}}, "PBE0-D3(BJ) against ωB97M-V": {"on_each_member's_sign": {"agree": 2, "disagree": 0}, "on_each_pair's_order": {"agree": 1, "disagree": 0}, "mean_difference": 0.5, "mean_absolute_difference_as_percent_of_the_mean_size": 17.2, "mean_absolute_difference_in_changes_between_members_as_percent_of_their_mean_size": 20.0}, "r²SCAN-D4 against ωB97M-V": {"on_each_member's_sign": {"agree": 2, "disagree": 0}, "on_each_pair's_order": {"agree": 1, "disagree": 0}, "mean_difference": -0.5, "mean_absolute_difference_as_percent_of_the_mean_size": 17.2, "mean_absolute_difference_in_changes_between_members_as_percent_of_their_mean_size": 20.0}, "LC-ωPBE-D3(BJ) against ωB97M-V": {"on_each_member's_sign": {"agree": 2, "disagree": 0}, "on_each_pair's_order": {"agree": 1, "disagree": 0}, "mean_difference": 1.2, "mean_absolute_difference_as_percent_of_the_mean_size": 41.4, "mean_absolute_difference_in_changes_between_members_as_percent_of_their_mean_size": 0.0}}}, {"quantity": "the product's shortest bond from the centre to that ligand, in Å", "methods_and_checks": ["B3LYP-D4 in C-PCM water, with no outer waters. Each species' form was chosen by ωB97M-V, allowing for outer waters, and so needn't be its lowest without them, or in another method."], "members": [{"member": "n = 1", "note": "In [Bi(C₃H₄N₂)(H₂O)₇]³⁺.", "B3LYP-D4": 2.382}, {"member": "n = 2", "note": "In [Bi(C₃H₄N₂)₂(H₂O)₆]³⁺.", "B3LYP-D4": 2.369}]}]}